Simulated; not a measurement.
{"formula": "Pb2Sb2S5", "space_group": "Pnma", "property": "refractive index and optical absorption", "method": {"name": "r²SCAN+rVV10 by independent particles, moved to HSE06's gap, without excitons, local fields, phonons or spin–orbit coupling", "program": "dft", "known_error": "In our tests on 54 crystals with direct gaps over 1.2 eV, it missed the refractive index measured below the gap by 3% on average, while Abbe numbers were about a quarter too high, and absorption near the edge was often only half the measured."}, "notes": ["If p, d or f levels of Pb and Sb form a band edge, spin–orbit coupling mixes them, which can brighten a weak or forbidden transition, though not one that parity forbids.", "The onsets share the error of HSE06's gap. In our tests on 150 semiconductors to which it gave 1 to 4 eV, HSE06 missed the measured gap by 0.3 eV on average, and was up to about 1 eV too narrow in ionic ones.", "Coordinates of k are in the reciprocal axes of the conventional cell.", "The remaining notes are on the crystal's structure and ground state.", "With spin–orbit coupling a gap in r²SCAN+rVV10 is usually too narrow, so it needn't be nearer the real one than the gap without."], "caution": "Some of these results are doubtful; see the notes after them.", "structure": {"cell": {"a": 19.929, "b": 3.984, "c": 11.377}, "sites": [["Pb", "4c", 0.0958, 0.25, -0.0055], ["Pb", "4c", 0.2082, 0.25, 0.327], ["Sb", "4c", 0.3687, 0.25, 0.1158], ["Sb", "4c", 0.4718, 0.25, 0.7939], ["S", "4c", 0.0778, 0.25, 0.4281], ["S", "4c", 0.1691, 0.25, 0.744], ["S", "4c", 0.2659, 0.25, 0.0039], ["S", "4c", 0.3686, 0.25, 0.6801], ["S", "4c", 0.4807, 0.25, 0.3639]], "relaxed_in": "r²SCAN+rVV10", "starting_structure": "a calculated one from the Materials Project"}, "values": {"refractive_index_at_long_wavelengths": 3.49, "electronic_permittivity": 12.2, "refractive_index_at_589_nm": 4.56, "refractive_index_at_589_nm_by_polarisation": {"along a": 3.83, "along b": 5.3, "along c": 4.42}, "birefringence_at_long_wavelengths": 0.588, "birefringence_at_589_nm": 1.47, "abbe_number": null, "onset_of_direct_absorption_at_1_per_μm_eV": 1.65, "onset_above_band_gap_eV": 0.11, "onset_of_direct_absorption_at_10_per_μm_eV": 2.1, "direct_absorption_at_589_nm_per_μm": 10, "efficiency_of_an_ideal_solar_cell_0.5_μm_thick_by_direct_absorption_percent": 27.3}, "ground_state": {"method": "r²SCAN+rVV10", "program": "dft", "energy_above_hull_meV_per_atom": 8, "magnetic_order": "none"}, "notes_on_the_results": {"notes": ["Every transition is moved up by 0.31 eV, which makes the least direct gap 1.62 eV, as in HSE06. The band gap in HSE06 is 1.53 eV, and without phonons nothing is absorbed between the two.", "The transition across r²SCAN+rVV10's least direct gap, at a point near k = (0, 0, 0.17), is weak: its Kane energy 2|p|²/m is 0.32 eV, as a mean over polarisations (0.00 along a, 0.00 along b and 0.96 along c). The first transition at that point whose mean Kane energy is 1 eV or more lies 0.40 eV higher.", "The polarisations' onsets lie close together: their spread, from where one reaches 1 per μm to where all do, is 0.05 eV.", "Up to 9 eV, the mean ε₂, smoothed by 0.1 eV, has a peak of 18 at 3.6 eV.", "Light of 589 nm lies above the direct gap, so the index there is the real part of a complex one, which we haven't tested and which can change fast with the wavelength. The mean index rises by 0.6626 from 656 to 486 nm, for an Abbe number of 5.4, which doesn't count, since the crystal absorbs at or near those wavelengths.", "Sunlight (AM1.5G) offers 27.9 mA/cm² above the band gap of 1.53 eV, of which a film 500 nm thick on a mirror, with no reflection at its front, absorbs 24.1 by direct transitions. With only the radiative loss of a perfect absorber with that gap, a film's efficiency would be 27.3%.", "Spin–orbit coupling, which is left out, narrows the least direct gap by 0.13 eV, and may move the onsets by as much.", "The remaining notes are on the crystal's structure and ground state.", "The ground state's band edges weren't searched for again with spin–orbit coupling, so its gap with that may be too wide.", "Spin–orbit coupling narrows the gap in r²SCAN+rVV10 little, if at all. In our tests on such compounds of Pb, Bi or Po, that gap was typically 20 to 30% narrower than HSE06's, which may itself be too wide."]}, "run_times": {"this_property": ["HSE06 single point with band energies (36 atoms, 10 k-points, bands at 11 k-points): 53 s on 32 vCPUs (AMD EPYC).", "r²SCAN+rVV10 single point with independent-particle optics (36 atoms, 20 k-points, 10-point k-mesh for the optics, 340 bands, k·p interpolation between the k-points): 54 s on 16 vCPUs (AMD EPYC).", "r²SCAN+rVV10 single point with independent-particle optics (36 atoms, 20 k-points, 1 k-point for the optics, 53 empty bands): 33 s on 16 vCPUs (AMD EPYC).", "Together these used 51 vCPU-minutes."]}}